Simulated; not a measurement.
{"formula": "YRhAl5", "space_group": "P4/mmm", "property": "relaxed structure and formation energy", "method": {"name": "r²SCAN", "program": "dft", "known_error": "On alloys and other crystals with few anions or none in our tests, it missed measured formation enthalpies by 0.05 eV per atom and volumes by 1.5% on average. Its competing phases and elements may have used any of our builds. Put on one zero, their energies agreed within 0.13 meV per atom in nine of ten, but about one magnetic run in fifty ended in another state."}, "notes": ["A learned potential took the relaxation's first steps, and DFT finished it. No distortion of lower symmetry was looked for, except any that an order of spins or orbitals brings, so the crystal may be unstable against one.", "The hull is built from a list of measured and predicted phases of these elements, in the same method. Most of those were relaxed by a learned potential and then loosely by DFT, which in a few left the potential's cell as it was.", "In our tests the cohesive energies of 22 transition metals missed by 0.4 eV per atom on average, and a compound carries its elements' errors in proportion.", "The states at the Fermi level are averaged over about 0.1 eV.", "A label such as Al1 counts that element's sites, in the structure's order.", "The formation energy is relative to hcp Y (ferromagnetic in r²SCAN, unlike the real metal; the moments lower that metal by about 40 meV per Y atom), fcc Rh and fcc Al.", "Our list of phases has no other structure of this formula, so none was compared."], "values": {"formation_energy_eV_per_atom": -0.664, "energy_above_hull_meV_per_atom": 26, "cohesive_energy_eV_per_atom": 4.6, "band_gap_eV": 0.0, "states_at_fermi_level_per_eV_per_atom": 0.26, "unenhanced_sommerfeld_coefficient_mJ_per_K2_per_mol_of_atoms": 0.61, "density_g_per_cm3": 4.31, "volume_Å3_per_atom": 17.97, "magnetic_order": "none", "dimensions_of_bonding": 3, "is_polar": false, "nearest_neighbours_Å": {"Rh–Al": 2.52, "Al–Al": 2.68, "Y–Al": 3.0}, "neighbours": {"Y": "12 Al (8 at 3.00 and 4 at 3.02 Å)", "Rh": "8 Al at 2.52 Å [cube]", "Al1": "8 Al at 3.00 Å and 4 Y at 3.02 Å [cuboctahedron]", "Al2": "2 Rh at 2.52 Å, 7 Al (1 at 2.68, 2 at 3.00 and 4 at 3.02 Å) and 2 Y at 3.00 Å"}, "shortest_distances_of_other_pairs_Å": {"Y–Rh": 3.45}, "lowest_mixture_of_other_formulas": [{"formula": "Y2Rh3Al9", "space_group": "Cmcm", "share_of_atoms": 0.4, "formation_energy_eV_per_atom": -0.894, "structure_is_from": "the Materials Project"}, {"formula": "YRh2Al10", "space_group": "Cmcm", "share_of_atoms": 0.371, "formation_energy_eV_per_atom": -0.609, "structure_is_from": "Alexandria"}, {"formula": "YAl3", "space_group": "P6_3/mmc", "share_of_atoms": 0.229, "formation_energy_eV_per_atom": -0.468, "structure_is_from": "the Materials Project"}], "energy_above_that_mixture_meV_per_atom": 26}, "structure": {"cell": {"a": 4.271, "c": 6.895}, "sites": [["Y", "1a", 0, 0, 0], ["Rh", "1b", 0, 0, 0.5], ["Al", "1c", 0.5, 0.5, 0], ["Al", "4i", 0, 0.5, 0.3057]], "relaxed_in": "r²SCAN", "before_relaxation": {"source": "a calculated one, made by putting other elements into a structure from the Materials Project or the Crystallography Open Database and relaxing it with the learned potential PET-OMat", "space_group": "P4/mmm", "cell": {"a": 4.294, "c": 6.92}, "sites": [["Y", "1a", 0, 0, 0], ["Rh", "1b", 0, 0, 0.5], ["Al", "1c", 0.5, 0.5, 0], ["Al", "4i", 0, 0.5, 0.3049]]}}, "notes_on_the_results": {"notes": ["The relaxed crystal is itself among the listed phases, one built by analogy with a form of YRhIn₅.", "No moments survive from a start with parallel spins."]}, "run_times": {"relaxation_and_ground_state": ["The learned potential PET-MAD, first guess at the structure, which DFT may not use (7 atoms): 11 s on 4 vCPUs (Intel Xeon).", "r²SCAN single point, 4 runs (7 atoms): from 6 s (256 k-points, light settings) to 9 s (640 k-points) on 4 vCPUs (AMD EPYC), summing to 30 s.", "r²SCAN relaxation (7 atoms, 294 k-points, 5 steps): 10 s on 4 vCPUs (AMD EPYC).", "r²SCAN relaxation (7 atoms, 640 k-points, 4 steps): 5 s on 16 vCPUs (AMD EPYC).", "r²SCAN single point with band energies (7 atoms, 384 k-points, bands at 179 k-points): 12 s on 4 vCPUs (AMD EPYC).", "Together these used 5.5 vCPU-minutes."]}}